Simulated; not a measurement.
{"formula": "ScAuZn11", "space_group": "C2/m", "property": "orbital make-up of the electronic states", "method": {"name": "r²SCAN, with Löwdin's projections of the states", "program": "our DFT code", "known_error": "In our tests on 61 crystals, our DFT code and VASP agreed within 0.05 eV on a centre and 1 point on a share nine times in ten, but another choice of orbitals often changes a share by 10 to 60% of itself, and typically moves a centre by 0.1 eV, or by 0.3 for an early metal's d and 0.7 for a metal's p."}, "notes": ["Our DFT code projects the states on free atoms' orbitals, made orthogonal by Löwdin's method, and our own script averages over energy, so counts and shares are approximate.", "A shell's centre is the mean energy of the middle 80% of its filled states, over all its element's atoms, and its marks are the means around their 10% and 90% points. Its count includes its share of the bonds, so a formally empty shell has one too.", "In our tests against measurement (in arXiv:1505.05245 and arXiv:2007.11150), r²SCAN put the d states of Zn and Cd 1.6 to 3.2 eV too high.", "Energies are from the Fermi level, and states are counted down to −12 eV, or −17 for Sc 3d and Zn 3d. A shell may have gaps between its marks, so its centre is a mean and needn't be a level. Weight in a distant band can pull a mark far out, and the centre too.", "Densities of states are of both spins, and are converged to about 5%, except beside narrow peaks and in dips. Those at the Fermi level are averaged over about 0.1 eV, so beside a steep edge they take in its tail.", "The d shell of Sc is wide enough to take in part of the neighbours' states, so its weight in the filled states and at the Fermi level can be too high.", "These states are calculated without spin–orbit coupling, which would split Au 5d."], "caution": "Some of these results are doubtful; see the notes after them.", "values": {"filled_shells": {"Sc 3d": {"electrons_per_atom": 2.3, "centre_eV": -1.46, "lower_mark_eV": -5.7, "upper_mark_eV": -0.2}, "Au 5d": {"electrons_per_atom": 9.7, "centre_eV": -5.62, "lower_mark_eV": -7.9, "upper_mark_eV": -4.1}, "Zn 3d": {"electrons_per_atom": 10.0, "centre_eV": -7.77, "lower_mark_eV": -8.5, "upper_mark_eV": -7.1}}, "states_at_the_fermi_level_per_eV_per_atom": 0.26, "mean_states_per_eV_per_atom_in_ranges_from_the_fermi_level": {"−1.5 to 0 eV": 0.34, "−0.3 to 0 eV": 0.33, "0 to 0.3 eV": 0.22, "0 to 1.5 eV": 0.23}, "shares_at_the_fermi_level_percent": {"Sc 3d": 29, "Zn 3d": 2, "Au 5d": 2, "the rest": 67}, "states_at_the_fermi_level_per_eV_per_atom_of_its_element": {"Sc 3d": 0.98, "Au 5d": 0.064, "Zn 3d": 0.006}}, "structure": {"cell": {"a": 5.124, "b": 12.388, "c": 6.695, "beta": 112.41}, "sites": [["Sc", "2a", 0, 0, 0], ["Au", "2c", 0, 0, 0.5], ["Zn", "2d", 0, 0.5, 0.5], ["Zn", "4e", 0.25, 0.25, 0], ["Zn", "8j", 0.0958, 0.3924, 0.2091], ["Zn", "8j", 0.1812, 0.1778, 0.3497]], "relaxed_in": "r²SCAN", "starting_structure": "a calculated one from the Alexandria database"}, "ground_state": {"method": "r²SCAN", "program": "our DFT code", "energy_above_hull_meV_per_atom": 23, "magnetic_order": "none"}, "notes_on_the_results": {"notes": ["Within 1.5 eV of the Fermi level the density of states, per eV and atom and averaged over about 0.1 eV, is highest (0.38) at −0.30 eV. Within 1.5 eV of the Fermi level it is lowest (0.18) at +1.40 eV.", "The rest of the states lies in shells that aren't named, such as most elements' outer s, or in no orbital, as between the atoms. At the Fermi level it is so large that the named shells are a poor description. Most metals' empty p shells aren't projected on, so their neighbours' counts and shares take in part of that weight."]}, "run_times": {"this_property": ["Our DFT code, r²SCAN single point with density of states (13 atoms, 384 k-points, 2,475-point k-mesh for the density of states): 71 s on 16 vCPUs (AMD EPYC)."]}}